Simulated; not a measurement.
{"formula": "K3P11", "space_group": "Pbcn", "property": "Bader charges", "method": {"name": "r²SCAN+rVV10, with Bader's analysis of the density", "program": "our DFT code", "known_error": "In our tests on over 100 crystals, our DFT code's and VASP's mean charges of an element differed by 0.01 e in the median, and by about 0.3 e at most, in perchlorates, where our DFT code's match a calculation with all the electrons."}, "notes": ["Sites are numbered by element in the order of the structure's list, and are given only where an element's atoms differ by 0.05 e or more.", "A Bader charge is not an oxidation state: in a salt it's usually smaller, and in an alloy it also counts how the atoms share the space.", "Our own script averages the atoms' charges, and gives any maximum of the density on a bond between two like atoms of a non-metal or metalloid to those atoms.", "The remaining notes are on the crystal's structure and ground state.", "The gap in r²SCAN+rVV10 is typically 20 to 30% too narrow, by our tests."], "values": {"mean_charges_e": {"K": 0.81, "P": -0.22}, "charges_of_unlike_sites_e": {"P1": -0.43, "P2": -0.37, "P3": -0.14, "P4": -0.17, "P5": -0.16, "P6": -0.16}, "mean_basin_volumes_Å3": {"K": 22.5, "P": 27.4}}, "structure": {"cell": {"a": 10.408, "b": 13.93, "c": 10.249}, "sites": [["K", "4c", 0, 0.2047, 0.25], ["K", "8d", 0.2298, 0.4877, 0.0791], ["P", "4c", 0, 0.9705, 0.25], ["P", "8d", 0.0174, 0.3491, 0.5004], ["P", "8d", 0.0802, 0.1326, 0.8865], ["P", "8d", 0.0822, 0.3783, 0.8187], ["P", "8d", 0.0965, 0.2132, 0.5627], ["P", "8d", 0.1825, 0.2409, 0.7606]], "relaxed_in": "r²SCAN+rVV10", "starting_structure": "a calculated one from the Materials Project"}, "ground_state": {"method": "r²SCAN+rVV10", "program": "our DFT code", "energy_above_hull_meV_per_atom": 0, "magnetic_order": "none"}, "run_times": {"this_property": ["Our DFT code, r²SCAN+rVV10 single point with Bader charges (56 atoms, 36 k-points): 58 s on 16 vCPUs (AMD EPYC)."]}}